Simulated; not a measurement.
{"formula": "Cu2In2TeS3", "space_group": "C2", "property": "second-order optical susceptibility", "method": {"name": "r²SCAN perturbation theory to third order, for the electrons at low frequency with the ions held", "program": "The DFT code, with our own scripts for the figures over directions", "known_error": "The error of these figures isn't known, since our tests against measurement counted no such run."}, "notes": ["The response has local fields but no excitons, and keeps r²SCAN's own gap, which is about 0.3 eV on its k-mesh, though a mesh can miss the band edges.", "Copper's filled 3d levels lie too high in r²SCAN, which often makes the gap far too narrow, so the electrons' response may be several times too large.", "The values leave out spin–orbit coupling.", "The remaining notes are on the crystal's structure and ground state.", "r²SCAN puts Cu's and Ag's filled d levels too high, so such a compound's gap is typically 0.6 to 1.1 eV too narrow, and can close."], "caution": "Some of these results are doubtful; see the notes after them.", "structure": {"cell": {"a": 12.778, "b": 5.715, "c": 5.678, "beta": 116.22}, "sites": [["Cu", "4c", 0.1382, 0, 0.415], ["In", "4c", 0.1297, 0.4597, 0.8648], ["Te", "2a", 0, 0.7695, 0], ["S", "2b", 0, 0.1974, 0.5], ["S", "4c", 0.2498, 0.7282, 0.7255]], "relaxed_in": "r²SCAN", "starting_structure": "a calculated one from the Open Quantum Materials Database"}, "values": {"powder_d_pm_per_V": null, "largest_d_with_pump_and_harmonic_polarised_alike_pm_per_V": null}, "ground_state": {"method": "r²SCAN", "program": "dft", "energy_above_hull_meV_per_atom": 29, "magnetic_order": "none"}, "notes_on_the_results": {"notes": ["This run failed a check, so its figures are only in these notes, as calculated, and aren't given as values. In r²SCAN the least direct gap is only 0.34 eV, under our limit of 0.7 eV, below which a response of third order depends strongly on the gap, and may not be converged.", "d = χ⁽²⁾/2 in pm/V, with x along a, y along b and z normal to both: d₂₂ = −53.9, d₁₆ = +41.5, d₂₃ = +29.3, d₁₄ = −5.80, and symmetry gives the rest.", "Kurtz and Perry's root mean square over orientations, as for a powder, is 36.2 pm/V. With the pump and its harmonic polarised alike, d reaches 53.9 pm/V, along b.", "The electrons' refractive index at low frequency is 3.159 for light polarised at θ = 79° from z and φ = 180° from x; 3.196 along b; 3.198 at θ = 11° from z and φ = 0° from x (x lies along a, and z is normal to a and b). Miller's ratio, the powder's d over the cube of the mean susceptibility of 9.14, is 0.047 pm/V. The run bounds its own numerical error at 0.40 pm/V in an entry of d."]}, "run_times": {"this_property": ["r²SCAN DFPT Raman tensors and χ⁽²⁾ with their ground state (8 atoms, 4×4×4 k-mesh, 8×8×8 k-mesh for the density and further k-points of its own for the field's response): 26 min on 16 vCPUs (AMD EPYC)."]}}